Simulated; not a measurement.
{"title": "First ligand exchange, on α-cristobalite SiO₂(101) with 4.9 single silanols per nm²: SiH(NMe₂)₃ binds at O–H and loses NMe₂ as HNMe₂, helped by one NH₃ from the gas, which passes the proton on", "sort": "first ligand exchange", "process": "Steps of this sort occur in a precursor's half-cycle of atomic layer deposition. These molecules and this surface are one of many combinations that were calculated for comparison, and need not be a working process.", "equation": "O–H* + SiH(NMe₂)₃ + NH₃ → O–SiH(NMe₂)₂* + HNMe₂ + NH₃", "notation": "A star marks what is bound to the surface. NMe₂ is dimethylamido. Energies from the gas include the helping molecule's own adsorption.", "surface": "α-cristobalite SiO₂(101) with 4.9 single silanols per nm²", "molecules": ["SiH(NMe₂)₃, tris(dimethylamino)silane (3DMAS)", "NH₃, ammonia", "HNMe₂, dimethylamine"], "series": [{"series": "on α-cristobalite SiO₂(101) with 4.9 single silanols per nm²: a precursor of Si binds at O–H and loses NMe₂ as HNMe₂, helped by one NH₃ from the gas, which passes the proton on", "what_changes": "the rest of the precursor", "here": "SiH(NMe₂)₃"}, {"series": "on α-cristobalite SiO₂(101) with 4.9 single silanols per nm²: SiH(NMe₂)₃ binds at O–H and loses NMe₂ as HNMe₂, with or without a helper, whose own adsorption counts in energies from the gas", "what_changes": "the helping molecule", "here": "one NH₃ from the gas, which passes the proton on"}], "method": {"slab": "The slab was cut from the bulk crystal, with two sheets of tetrahedra. Its lowest layers are held at the bulk's places, and their cut bonds are capped with H. Its top was annealed with the learned potential PET-MAD-S 1.6, and r²SCAN+rVV10 then chose among several forms. The cell has r²SCAN+rVV10's own lattice constants. For this record DFT relaxed all but the 40 held atoms of the slab's 112 (Si₃₂H₁₆O₆₄), in a periodic cell of 12.86 by 12.86 Å at 99° (1.63 nm²) that is 27.5 Å high. Any DFT that went into making the slab beforehand, as for its lattice constants, was done in our DFT code, another plane-wave PAW code.", "dft": "Plane-wave PAW DFT in VASP 6.6.1, with a cutoff of 500 eV, the Γ point alone, Gaussian smearing of 0.01 eV and a dipole correction. Each gas is one molecule in a box, at the same cutoff. The PAW datasets are VASP's C_GW_new, H_GW, N_GW_new, O_GW_new and Si, whose projectors are applied in real space on slabs. Structures were converged on r²SCAN+rVV10's own forces, to 0.03 eV/Å unless a doubt says otherwise, by our optimiser, in which a learned potential only chooses the next point. Each energy is then a single point from a fresh start, with its total moment held at a whole number. Where a closed shell on a slab had orbitals that polarise easily, or a narrow gap, a start with opposed moments was tried too, and a triplet if that won, if the gap was narrow or, in r²SCAN+rVV10, if one atom had filled and empty levels close together. A molecule with a small gap was tried at other total moments. Other methods began from r²SCAN+rVV10's moments, and on a slab kept an open shell's total. The lowest state is given, and that search can miss a lower one. The values in HSE06-D3(BJ), rev-vdW-DF2 and RPBE are such single points on r²SCAN+rVV10's structures, and not those methods' own minima or saddles. RPBE has no dispersion term, so can put a state that dispersion binds, as it does a large adsorbed molecule, far too high. Short launches in RPBE start each run, seed its spins, and print the charges of r²SCAN+rVV10's orbitals, which they then hold still. Their energies and forces, of which VASP can warn, aren't used.", "search": "Paths were searched with the potential PET-MAD (PET-MAD-S 1.6, learned from r²SCAN without spin), with D3(BJ) added. From 4 choices of reacting atoms it relaxed 224 poses with the bonds half made, tried to climb from 33 of them to saddles, and drove the bonds from 20 other starts, and found 40 paths, repeats included. A second learned potential made 171 further searches for saddles and relaxed 200 poses of the adsorbed gas. 7 of the lowest paths were then tried in DFT. The record gives one that runs downhill from the gas if there is one, and otherwise the lowest, preferring those without side reactions. Each saddle has a negative curvature in DFT, and was followed down on both sides. A lower path, or another reaction altogether, may exist. Any barrier between the gas and the path's start wasn't searched for in DFT.", "zero_point_terms": "They are harmonic, from the vibrations of 20 atoms at and around the reacting bonds, with all the others held. Each is for r²SCAN+rVV10's own states, and needn't suit a method whose value is between others. None is given for a value whose free molecule isn't wholly among those atoms. DFT's are from central differences of 0.03 Å, which soften the turning of an X–H, so that a free H₂'s or HF's reads up to about 200i cm⁻¹. "}, "known_errors": ["This sort of step missed our check against measurements. Against 4 measured apparent activation energies, of silanes with silica's OH and of water with Al–CH₃, with zero-point terms added, r²SCAN+rVV10 was off by 0.27 eV on average (31% of their mean size), and too low in 2. On the same structures the error was 0.26 eV (30%) in HSE06-D3(BJ), 0.28 eV (33%) in rev-vdW-DF2, 0.48 eV (56%) in RPBE. Of 5 differences over 0.3 eV between those cases, r²SCAN+rVV10 had the right sign in 3, and was off by 0.45 eV (55%) on average. One reference was measured in supercritical CO₂, and one is our slope through two measured rates. No barrier of a metal precursor, or on a nitride, was checked. As a rough test of energies, one molecule's ligand exchanges in r²SCAN+rVV10 released this share of a whole cycle's measured heat, which includes the film's condensation: 72% for Al₂O₃. These checks, and any counts of repeated searches, are from calculations in our DFT code, another code. On our DFT code's structures for 81 cases, VASP's barriers and energies differed from that code's by a mean 0.016 eV in r²SCAN+rVV10 (1.4% of their mean size), by 0.009 eV or less in HSE06-D3(BJ) and RPBE (under 1%), and by 0.031 eV in rev-vdW-DF2 (3%). In the 38 quickest of 64 cases that were repeated whole, r²SCAN+rVV10's values differed by a median 0.013 eV (1%). But three of those searches ended with another path or site, and had values up to fourfold, or 1.5 eV, apart.", "In 97 random steps of this kind, searched with one potential, a second search with twice the tries found a path more than 0.1 eV lower, or one with no barrier, in 16, where barriers averaged 0.9 eV. Three slower ones hadn't ended, and neither search can find a mechanism that wasn't among its routes.", "In our DFT code, a finer k-mesh moved barriers and reaction energies by under 0.01 eV on average (under 1%), and by 0.17 eV at most.", "Energies are electronic ones, extrapolated to no smearing, with no zero-point, thermal or entropy terms and no spin–orbit coupling. They hold for this slab and coverage, and the slab's size wasn't varied for this case."], "doubts": ["Some of these results are doubtful; see the notes after them."], "reacting_bonds": {"site_and_mechanism": "at an OH bonded to one Si, with that group's own hydrogen, with NH₃ passing the proton on", "bonds_to_form": ["H102–N142", "H143–N116", "Si113–O98"], "bonds_to_break": ["N142–H143", "O98–H102"], "bonds_free_to_break_or_stay": ["Si113–N116"]}, "outcome": "Two saddles were found on the path.", "values": [{"quantity": "barrier", "definition": "The energy of saddle 1 less that of the adsorbed complex. It's the path's largest rise from a minimum to a later saddle. The path itself starts 0.37 eV above the latter, and no barrier between those two was calculated. In rev-vdW-DF2 and RPBE, another of the path's saddles or minima gives a larger value, which is the one given.", "eV": {"r²SCAN+rVV10": 0.73, "HSE06-D3(BJ)": 0.84, "rev-vdW-DF2": 0.65, "RPBE": 0.87}, "agreement": "The slab's 3 methods with dispersion span 0.19 eV, or 26% of r²SCAN+rVV10's value.", "zero_point_term_to_add_eV": {"r²SCAN+rVV10": -0.07}}, {"quantity": "saddle's energy from the gas", "definition": "The energy of saddle 1 less that of the reactants apart. It's negative where the saddle lies below the gas's level. In rev-vdW-DF2 and RPBE, another of the path's saddles or minima gives a larger value, which is the one given.", "eV": {"r²SCAN+rVV10": -1.04, "HSE06-D3(BJ)": -0.94, "rev-vdW-DF2": -0.97, "RPBE": 0.96}, "agreement": "The slab's 3 methods with dispersion agree on the sign, and span 0.10 eV, or 10% of r²SCAN+rVV10's value. RPBE, without dispersion, has the opposite sign to r²SCAN+rVV10."}, {"quantity": "reverse barrier", "definition": "The energy of saddle 1 less that of the path's end. It's the largest such rise on the way back from the path's end. In rev-vdW-DF2 and RPBE, another of the path's saddles or minima gives a larger value, which is the one given.", "eV": {"r²SCAN+rVV10": 0.22, "HSE06-D3(BJ)": 0.22, "rev-vdW-DF2": 0.12, "RPBE": 0.1}, "agreement": "The slab's 3 methods with dispersion span 0.10 eV, or 45% of r²SCAN+rVV10's value.", "zero_point_term_to_add_eV": {"r²SCAN+rVV10": -0.15}}, {"quantity": "largest rise", "definition": "Each method's own largest rise from one state to a later one, between the reactants and the products, among the states that it calculated. In r²SCAN+rVV10 it's from the adsorbed complex to saddle 1.", "eV": {"r²SCAN+rVV10": 0.73, "HSE06-D3(BJ)": 0.84, "rev-vdW-DF2": 0.65, "RPBE": 0.96}, "agreement": "The slab's 3 methods with dispersion span 0.19 eV, or 26% of r²SCAN+rVV10's value.", "zero_point_term_to_add_eV": {"r²SCAN+rVV10": -0.07}}, {"quantity": "adsorption energy", "definition": "The energy of the adsorbed complex less that of the reactants apart. It's negative where the gas binds, before it reacts. Only places near the reacting sites were searched.", "eV": {"r²SCAN+rVV10": -1.77, "HSE06-D3(BJ)": -1.78, "rev-vdW-DF2": -1.62, "RPBE": 0.09}, "agreement": "The slab's 3 methods with dispersion agree on the sign, and span 0.16 eV, or 9% of r²SCAN+rVV10's value. RPBE, without dispersion, has the opposite sign to r²SCAN+rVV10."}, {"quantity": "reaction energy", "definition": "The energy of the products apart less that of the reactants apart. It's negative where the step releases energy. The surface after was relaxed from this path's end, and may not be in its lowest form.", "eV": {"r²SCAN+rVV10": -1.17, "HSE06-D3(BJ)": -1.26, "rev-vdW-DF2": -1.1, "RPBE": -0.59}, "agreement": "The slab's 3 methods with dispersion agree on the sign, and span 0.16 eV, or 14% of r²SCAN+rVV10's value. RPBE, without dispersion, has the same sign as r²SCAN+rVV10."}, {"quantity": "reaction energy to the lowest product found", "definition": "The same equation's energy, to the lowest product of a separate search over sites and conformers, which a learned potential proposed and DFT relaxed. No path to that product was calculated. This case's series take this value. Its route or site, before it relaxed: at an OH bonded to one Si, with that group's own hydrogen, with NH₃ passing the proton on. In it O105 is bonded to Si81 and Si113; Si113 is bonded to H114, O105, N116 and N134.", "eV": {"r²SCAN+rVV10": -1.23, "HSE06-D3(BJ)": -1.26, "rev-vdW-DF2": -1.15, "RPBE": -0.62}, "agreement": "The slab's 3 methods with dispersion agree on the sign, and span 0.11 eV, or 9% of r²SCAN+rVV10's value. RPBE, without dispersion, has the same sign as r²SCAN+rVV10."}, {"quantity": "reaction energy before anything leaves", "definition": "The energy of the path's end less that of the reactants apart.", "eV": {"r²SCAN+rVV10": -1.25, "HSE06-D3(BJ)": -1.16, "rev-vdW-DF2": -1.09, "RPBE": 0.86}, "agreement": "The slab's 3 methods with dispersion agree on the sign, and span 0.16 eV, or 13% of r²SCAN+rVV10's value. RPBE, without dispersion, has the opposite sign to r²SCAN+rVV10."}, {"quantity": "desorption energy of what leaves", "definition": "The energy of the products apart less that of the path's end. It includes the surface's relaxation afterwards, and no barrier to it was searched for.", "eV": {"r²SCAN+rVV10": 0.08, "HSE06-D3(BJ)": -0.1, "rev-vdW-DF2": -0.01, "RPBE": -1.45}, "agreement": "The slab's 3 methods with dispersion disagree on the sign, and span 0.18 eV. RPBE, without dispersion, has the opposite sign to r²SCAN+rVV10.", "zero_point_term_to_add_eV": {"r²SCAN+rVV10": -0.18}}], "rate_constants": {"about": "log₁₀ of rates in s⁻¹ over one saddle at one site, by harmonic transition-state theory. Each takes its method's energies, and r²SCAN+rVV10's quantum vibrations of the atoms that the zero-point terms cover, with those under 50 cm⁻¹ raised to that. The spread is that of the methods with dispersion. It isn't the whole error, since tunnelling, other paths, anharmonic motion and the other atoms' entropy are left out. None is given where a barrier is too low for the theory, or from a molecule that the method binds by under 3kT. They haven't been checked against measurements, and aren't rates of growth or etching.", "tables": [{"of": "From the adsorbed complex over saddle 1. The molecule can desorb instead, so this doesn't rank gases by how readily they react. In RPBE another saddle or minimum gives a larger rise, so there the step is probably slower.", "rates": [{"celsius": 100, "log10_per_second": {"r²SCAN+rVV10": 3.4, "HSE06-D3(BJ)": 2.0, "rev-vdW-DF2": 5.0, "RPBE": null}, "spread_in_decades": 3.0}, {"celsius": 200, "log10_per_second": {"r²SCAN+rVV10": 5.2, "HSE06-D3(BJ)": 4.1, "rev-vdW-DF2": 6.5, "RPBE": null}, "spread_in_decades": 2.4}, {"celsius": 300, "log10_per_second": {"r²SCAN+rVV10": 6.4, "HSE06-D3(BJ)": 5.5, "rev-vdW-DF2": 7.5, "RPBE": null}, "spread_in_decades": 2.0}, {"celsius": 400, "log10_per_second": {"r²SCAN+rVV10": 7.3, "HSE06-D3(BJ)": 6.5, "rev-vdW-DF2": 8.1, "RPBE": null}, "spread_in_decades": 1.6}]}]}, "notes": ["HSE06-D3(BJ)'s exact exchange is on VASP's coarser grid (PRECFOCK = Fast). "], "states": {"about": "All of these are r²SCAN+rVV10's, unless a key names another method. An atom's number is its place in the cell, and a bonded neighbour is any atom within about 1.3 times the sum of the covalent radii, which at a saddle can be a mere contact. Energies count from the surface before the step, with any arriving gas far away. An imaginary wavenumber is from DFT's curvature along a direction that the optimiser's model gave, so its size is roughly a lower limit. Stiff vibrations are the harmonic ones above 1300 cm⁻¹, of the atoms around the reacting bonds alone. A slab's gap and edges are those of the whole thin slab at its k-points, surface states and underside included, so they aren't the material's own. Where a molecule has no bound empty level, its LUMO is a state of its box. The dipole is the whole cell's, and is positive where its positive end is on top. Bader's charges are from VASP's smooth valence density, in basins that critic2 found, and in tests lay up to 0.23 e from those of our DFT code (about 6% of Si's, and 10% of H's). ", "in_order": [{"state": "the surface before the step", "is": "a minimum", "lengths_Å": {"O98–H102": 0.97}, "stiff_vibrations_per_cm": [3706], "bonded_neighbours_Å": {"O98": "H102 0.97, Si74 1.63", "H102": "O98 0.97"}, "bader_charges_e": {"O98": -1.5, "H102": 0.7}, "gap_eV": {"r²SCAN+rVV10": 6.71, "HSE06-D3(BJ)": 7.75}, "band_edges_from_the_vacuum_eV": {"r²SCAN+rVV10": {"highest_filled": -8.31, "lowest_empty": -1.6}, "HSE06-D3(BJ)": {"highest_filled": -9.2, "lowest_empty": -1.44}}, "dipole_e_Å": -0.1}, {"state": "the first arriving gas", "is": "a molecule of SiC₆H₁₉N₃", "lengths_Å": {"Si113–N116": 1.71}, "bonded_neighbours_Å": {"Si113": "H114 1.49, N116 1.71, N134 1.72, N125 1.72", "N116": "C117 1.45, C115 1.45, Si113 1.71"}, "bader_charges_e": {"Si113": 2.98, "N116": -1.55}, "homo_lumo_gap_eV": {"r²SCAN+rVV10": 4.68, "HSE06-D3(BJ)": 5.06}}, {"state": "the second arriving gas", "is": "a molecule of NH₃", "lengths_Å": {"N142–H143": 1.01}, "stiff_vibrations_per_cm": [1663, 1665, 3449, 3570, 3574], "bonded_neighbours_Å": {"N142": "H144 1.01, H143 1.01, H145 1.01", "H143": "N142 1.01"}, "bader_charges_e": {"N142": -1.23, "H143": 0.41}, "homo_lumo_gap_eV": {"r²SCAN+rVV10": 6.21, "HSE06-D3(BJ)": 6.75}}, {"state": "the adsorbed complex", "is": "a minimum off the path, the lowest that was found with the gas whole, which may lie at another site", "energy_eV": -1.77, "lengths_Å": {"H143–N116": 5.21, "N142–H143": 1.01, "Si113–N116": 1.7, "N142–H109": 1.62, "N134–H103": 1.81}, "bonded_neighbours_Å": {"H103": "O99 1.00", "H109": "O105 1.02", "Si113": "H114 1.48, N116 1.70, N125 1.74, N134 1.75", "N116": "C117 1.45, C115 1.45, Si113 1.70", "N134": "C133 1.46, C135 1.46, Si113 1.75", "N142": "H143 1.01, H144 1.02, H145 1.02", "H143": "N142 1.01"}, "bader_charges_e": {"H103": 0.64, "H109": 0.69, "Si113": 2.97, "N116": -1.57, "N134": -1.54, "N142": -1.31, "H143": 0.43, "sum over the atoms from the gas": 0.18}, "gap_eV": {"r²SCAN+rVV10": 4.17, "HSE06-D3(BJ)": 4.85}, "dipole_e_Å": 0.67}, {"state": "the path's start", "is": "a minimum", "energy_eV": -1.4, "lengths_Å": {"H102–N142": 1.6, "H143–N116": 2.07, "Si113–O98": 3.91, "N142–H143": 1.03, "O98–H102": 1.03, "Si113–N116": 1.75}}, {"state": "saddle 1", "is": "a saddle", "energy_eV": -1.04, "lengths_Å": {"H102–N142": 1.07, "H143–N116": 1.28, "Si113–O98": 3.43, "N142–H143": 1.32, "O98–H102": 1.62, "Si113–N116": 1.82}, "angles_deg": {"H143–N142–H102": 97, "O98–H102–N142": 159, "N142–H143–N116": 173, "Si113–N116–H143": 115, "H102–O98–Si113": 81, "N116–Si113–O98": 77}, "imaginary_wavenumber_per_cm": 764, "bonded_neighbours_Å": {"O98": "Si74 1.58", "H102": "N142 1.07", "Si113": "H114 1.46, N125 1.70, N134 1.71, N116 1.82", "N116": "H143 1.28, C117 1.47, C115 1.48, Si113 1.82", "N142": "H144 1.01, H145 1.02, H102 1.07, H143 1.32", "H143": "N116 1.28, N142 1.32"}, "bader_charges_e": {"O98": -1.54, "H102": 0.57, "Si113": 2.95, "N116": -1.44, "N142": -1.34, "H143": 0.52}, "gap_eV": {"r²SCAN+rVV10": 4.48, "HSE06-D3(BJ)": 5.08}, "dipole_e_Å": 0.99}, {"state": "intermediate 1", "is": "a minimum", "energy_eV": -1.24, "lengths_Å": {"H102–N142": 1.03, "H143–N116": 1.07, "Si113–O98": 3.31, "N142–H143": 1.71, "O98–H102": 1.96, "Si113–N116": 1.86}}, {"state": "saddle 2", "is": "a saddle", "energy_eV": -1.1, "lengths_Å": {"H102–N142": 1.02, "H143–N116": 1.05, "Si113–O98": 2.33, "N142–H143": 1.81, "O98–H102": 2.75, "Si113–N116": 1.88}, "angles_deg": {"H143–N142–H102": 95, "O98–H102–N142": 114, "N142–H143–N116": 158, "Si113–N116–H143": 113, "H102–O98–Si113": 112, "N116–Si113–O98": 81}, "bonded_neighbours_Å": {"O98": "Si74 1.58", "H102": "N142 1.02", "Si113": "H114 1.46, N134 1.71, N125 1.74, N116 1.88", "N116": "H143 1.05, C117 1.48, C115 1.49, Si113 1.88", "N142": "H144 1.01, H102 1.02, H145 1.02", "H143": "N116 1.05"}, "bader_charges_e": {"O98": -1.56, "H102": 0.45, "Si113": 2.94, "N116": -1.41, "N142": -1.27, "H143": 0.53}, "gap_eV": {"r²SCAN+rVV10": 4.16, "HSE06-D3(BJ)": 4.84}, "dipole_e_Å": 0.76}, {"state": "the path's end", "is": "a minimum", "energy_eV": -1.25, "lengths_Å": {"H102–N142": 1.02, "H143–N116": 1.04, "Si113–O98": 1.85, "N142–H143": 1.98, "O98–H102": 3.88, "Si113–N116": 1.94}, "bonded_neighbours_Å": {"O98": "Si74 1.59, Si113 1.85", "H102": "N142 1.02", "Si113": "H114 1.48, N134 1.76, N125 1.79, N116 1.94, O98 1.85", "N116": "H143 1.04, C117 1.48, C115 1.49, Si113 1.94", "N142": "H144 1.02, H145 1.02, H102 1.02", "H143": "N116 1.04"}, "bader_charges_e": {"O98": -1.62, "H102": 0.47, "Si113": 2.99, "N116": -1.36, "N142": -1.31, "H143": 0.52}, "gap_eV": {"r²SCAN+rVV10": 3.61, "HSE06-D3(BJ)": 4.3}, "dipole_e_Å": 0.6}, {"state": "the surface after the step", "is": "a minimum", "lengths_Å": {"Si113–O98": 1.64}, "stiff_vibrations_per_cm": [2268], "bonded_neighbours_Å": {"O98": "Si74 1.61, Si113 1.64", "Si113": "H114 1.47, O98 1.64, N125 1.70, N134 1.74"}, "bader_charges_e": {"O98": -1.64, "Si113": 3.01}, "gap_eV": {"r²SCAN+rVV10": 4.28, "HSE06-D3(BJ)": 5.05}, "band_edges_from_the_vacuum_eV": {"r²SCAN+rVV10": {"highest_filled": -5.32, "lowest_empty": -1.04}, "HSE06-D3(BJ)": {"highest_filled": -6.01, "lowest_empty": -0.95}}, "dipole_e_Å": 0.41}, {"state": "the first leaving gas", "is": "a molecule of C₂H₇N", "lengths_Å": {"H143–N116": 1.01}, "bonded_neighbours_Å": {"N116": "H143 1.01, C115 1.45, C117 1.45", "H143": "N116 1.01"}, "bader_charges_e": {"N116": -1.14, "H143": 0.39}, "homo_lumo_gap_eV": {"r²SCAN+rVV10": 5.13, "HSE06-D3(BJ)": 5.61}}, {"state": "the second leaving gas", "is": "a molecule of NH₃", "lengths_Å": {"H102–N142": 1.01}, "stiff_vibrations_per_cm": [1662, 1665, 3448, 3568, 3573], "bonded_neighbours_Å": {"H102": "N142 1.01", "N142": "H144 1.01, H102 1.01, H145 1.01"}, "bader_charges_e": {"H102": 0.41, "N142": -1.22}, "homo_lumo_gap_eV": {"r²SCAN+rVV10": 6.21, "HSE06-D3(BJ)": 6.75}}]}, "structures": {"about": "Positions in Å of the reacting groups and the atoms that hold them, with the vacuum along +z. The slab is periodic in its plane, so two bonded atoms may be printed a cell apart. The minima and saddles are r²SCAN+rVV10's.", "the path's start": "Si74 1.17 10.69 12.35; O98 1.32 11.49 13.74; H102 1.61 10.93 14.56; Si113 -1.73 11.58 16.18; H114 -1.53 11.59 14.72; C115 -1.24 8.92 15.83; N116 -1.01 10.08 16.69; C117 -1.08 9.71 18.10; H118 -0.50 8.14 16.04; H119 -1.15 9.21 14.78; H120 -2.24 8.48 15.98; H121 -0.94 10.59 18.73; H122 -0.29 8.98 18.35; H123 -2.04 9.25 18.37; C124 -4.39 11.84 15.35; N125 -3.41 11.78 16.42; C126 -4.00 11.94 17.73; H127 -3.90 11.76 14.38; H128 -4.94 12.80 15.36; H129 -5.14 11.04 15.42; H130 -4.55 12.89 17.81; H131 -3.22 11.93 18.50; H132 -4.71 11.13 17.96; C133 0.46 12.77 17.47; N134 -0.94 12.81 17.08; C135 -1.48 14.15 17.14; H136 0.82 11.74 17.51; H137 0.59 13.21 18.47; H138 1.10 13.34 16.78; H139 -0.88 14.85 16.54; H140 -2.51 14.17 16.77; H141 -1.47 14.53 18.18; N142 1.92 9.97 15.79; H143 1.01 9.96 16.27; H144 2.63 10.31 16.44; H145 2.17 9.03 15.52", "saddle 1": "Si74 1.15 10.79 12.39; O98 1.24 11.65 13.71; H102 1.95 10.73 14.85; Si113 -1.31 11.60 16.00; H114 -1.35 11.66 14.54; C115 -0.93 8.96 15.42; N116 -0.44 10.03 16.33; C117 -0.54 9.58 17.73; H118 -0.39 8.03 15.63; H119 -0.75 9.25 14.38; H120 -2.00 8.79 15.56; H121 -0.23 10.39 18.40; H122 0.11 8.72 17.89; H123 -1.57 9.29 17.97; C124 -4.06 11.58 15.62; N125 -2.92 11.59 16.53; C126 -3.32 11.76 17.91; H127 -3.71 11.54 14.58; H128 -4.66 12.49 15.74; H129 -4.71 10.71 15.79; H130 -3.91 12.67 18.04; H131 -2.43 11.84 18.55; H132 -3.93 10.91 18.26; C133 0.98 12.74 17.18; N134 -0.44 12.76 16.90; C135 -1.00 14.10 17.01; H136 1.34 11.72 17.31; H137 1.18 13.27 18.12; H138 1.58 13.22 16.40; H139 -0.45 14.82 16.38; H140 -2.05 14.11 16.71; H141 -0.94 14.45 18.05; N142 2.06 10.00 15.61; H143 0.81 10.04 16.05; H144 2.80 10.26 16.25; H145 2.32 9.13 15.16", "saddle 2": "Si74 1.25 10.67 12.55; O98 1.48 11.20 14.02; H102 2.75 8.81 14.48; Si113 -0.14 11.64 15.63; H114 -0.78 11.82 14.32; C115 -0.85 8.98 15.27; N116 0.15 9.82 15.99; C117 0.12 9.50 17.43; H118 -0.68 7.93 15.51; H119 -0.73 9.12 14.19; H120 -1.86 9.27 15.56; H121 0.80 10.16 17.97; H122 0.44 8.46 17.56; H123 -0.89 9.63 17.82; C124 -2.89 12.00 15.96; N125 -1.57 11.98 16.57; C126 -1.65 12.16 18.00; H127 -2.82 11.87 14.88; H128 -3.40 12.96 16.15; H129 -3.53 11.20 16.35; H130 -2.08 13.15 18.25; H131 -0.66 12.10 18.46; H132 -2.30 11.41 18.47; C133 2.47 12.08 16.58; N134 1.09 12.52 16.43; C135 0.86 13.79 17.10; H136 2.61 11.09 16.15; H137 2.74 12.04 17.64; H138 3.17 12.76 16.09; H139 1.54 14.56 16.72; H140 -0.16 14.13 16.92; H141 1.02 13.70 18.18; N142 2.43 8.32 15.31; H143 1.09 9.48 15.66; H144 3.26 8.11 15.85; H145 2.06 7.43 14.98", "the path's end": "Si74 1.17 10.61 12.54; O98 1.25 11.10 14.05; H102 3.31 7.94 14.96; Si113 0.07 11.54 15.39; H114 -0.87 11.86 14.30; C115 -0.82 8.90 15.24; N116 0.26 9.68 15.90; C117 0.28 9.37 17.34; H118 -0.70 7.84 15.48; H119 -0.77 9.03 14.16; H120 -1.79 9.25 15.60; H121 1.05 9.96 17.84; H122 0.52 8.31 17.47; H123 -0.69 9.58 17.78; C124 -2.64 11.98 16.10; N125 -1.27 11.88 16.54; C126 -1.22 12.01 17.98; H127 -2.71 11.91 15.01; H128 -3.10 12.94 16.40; H129 -3.27 11.18 16.52; H130 -1.57 13.00 18.32; H131 -0.21 11.88 18.36; H132 -1.86 11.27 18.48; C133 2.67 12.08 16.29; N134 1.31 12.55 16.14; C135 1.06 13.69 17.01; H136 2.82 11.15 15.75; H137 2.92 11.90 17.35; H138 3.40 12.84 15.94; H139 1.74 14.51 16.74; H140 0.04 14.05 16.88; H141 1.23 13.46 18.07; N142 2.44 7.78 15.46; H143 1.16 9.29 15.53; H144 2.68 7.29 16.31; H145 1.91 7.11 14.89"}, "notes_on_the_results": {"doubts": ["At the path's end what is to leave is still bonded to an overfull atom (Si113–N116). No sound way on from there was found, so a higher saddle may follow."]}, "run_times": ["search for the step's paths with the learned potential PET-MAD and D3(BJ) (145 atoms): 12,767 s on 16 vCPUs (AMD EPYC).", "first guesses at the step's saddles with the learned potential PET-MAD and D3(BJ) (145 atoms): 778 s on 16 vCPUs (AMD EPYC).", "searches for saddles and their ends with a learned potential, and not DFT, 3 runs (145 atoms): 29 to 428 s each on one shared H100.", "relaxations with a learned potential, and not DFT, 2 runs (131 to 145 atoms): 25 to 56 s each on one shared H100.", "checks of the proposed structures with the learned potential PET-MAD and D3(BJ), 2 runs (145 atoms): 85 to 477 s each on 8 vCPUs (AMD EPYC, Intel Xeon).", "search for the lowest product with the learned potential PET-MAD and D3(BJ) (145 atoms): 642 s on 16 vCPUs (Intel Xeon).", "single points of a molecule or a capped cluster in HSE06-D3(BJ), ωB97M-V, r²SCAN+rVV10, in a triple-zeta basis, in PySCF, 4 runs (4 to 29 atoms): 7 to 279 s each on 8 vCPUs (AMD EPYC, Intel Xeon)."]}